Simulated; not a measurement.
{"material": "amorphous Sn₇₁Al₁₅In₁₄ oxide", "family": "amorphous oxide semiconductors", "design": {"base": "Sn", "second": "Al", "second_percent": 15, "third": "In", "third_percent": 14, "fourth": null, "fourth_percent": 0}, "nominal_atomic_percent": {"Al": 5.25, "In": 4.9, "O": 64.97, "Sn": 24.87}, "method": "One cell of this glass, which learned potentials quenched from the melt and DFT then relaxed. One cell's values scatter about the glass's. Springs kept the hot anions from pairing. So fast a quench leaves more disorder than a real glass has, and the composition may really crystallise or unmix. VASP then calculated the cells in r²SCAN+rVV10 at one k-point, without spin. A cell counts as relaxed if no force is over 0.15 eV/Å. A learned potential proposes how the ions follow a strain or a field, and directions in which it slides are pinned. That can leave one cell's modulus a fifth too high. The moduli are Voigt's averages, an upper bound. Neighbours are counted within 1.32 times the cation's usual distance to its three nearest anions, and their means are over the cations. The mean bond length averages each kind of bond's median. The formation energy is from the elements' crystals and molecules, whose runs had their own cutoff and k-meshes, with no correction. The electrons' responses are plain r²SCAN's. ε∞ is from our DFT code, by perturbation theory on a 3×3×3 mesh, with the cells as VASP had relaxed them. The ions' part of κ is VASP's, with Born charges from a finite field at one k-point. The spectrum is VASP's, of independent electrons on a 3×3×3 mesh, with the empty bands raised by HSE06's shift. Tauc's line is fitted where α is 30,000 to 200,000 per cm, and no gap is given where it ends well below the cells' lowest transitions. The index is at 633 nm, from our DFT code's ε∞, with that spectrum's dispersion.", "check_against_measurements": {"summary": "Against measurements on dense films and bulk glasses of oxides and oxynitrides, this method's mean error, and its root-mean-square error in a change, were: density 1% low and 5% (45 cases); Young's modulus 18% low and 21% (29 cases); index 1% high and 3% (34 cases); dielectric constant κ 3% low and 37% (76 cases); Tauc gap 13% low and 23% (31 cases, and 1 with no value). Over amorphous materials of all sorts, they were 1% high and 2% for 50 bond lengths, and 1% high and 13% for 53 coordination numbers. No formation energy or thermal conductivity was compared. Those cases had ε∞ from VASP's finite field at one k-point, so the index and κ with our DFT code's ε∞ haven't been compared with measurements.", "properties": {"density": {"bar": "met", "least_change_taken_as_resolved": "12%"}, "Young's modulus": {"bar": "missed, with an error in a change of 21% (23% among films), against a bar of 11% and 64% for predicting no change", "least_change_taken_as_resolved": "26%"}, "refractive index": {"bar": "missed, with an error in a change of 4.1% among films, against a bar of 3.5% and 19% for predicting no change", "least_change_taken_as_resolved": "7%"}, "dielectric constant κ": {"bar": "missed, with an error in a change of 37% (45% among films), against a bar of 15% and 90% for predicting no change", "least_change_taken_as_resolved": "57%"}, "mean bond length": {"bar": "missed, with an error in a change of 2.7% among films, against a bar of 2% and 22% for predicting no change", "least_change_taken_as_resolved": "4%"}, "mean coordination number": {"bar": "missed, with an error in a change of 13% (15% among films), against a bar of 10% and 69% for predicting no change", "least_change_taken_as_resolved": "17%"}}}, "atoms_in_the_cell": {"Al": 5, "In": 5, "O": 65, "Sn": 25}, "density_g_per_cm3": 6.265, "youngs_modulus_gpa": 128.222, "mean_coordination": 5.771, "mean_bond_length_angstrom": 2.056, "formation_energy_ev_per_atom": -1.92, "static_dielectric_constant": 13.992, "refractive_index": 2.082, "bulk_modulus_gpa": 124.834, "shear_modulus_gpa": 48.247, "electronic_dielectric_constant": 4.137, "hse06_gap_between_levels_at_gamma_ev": 2.445, "failures": [], "structure_from_the_learned_potential": {"cubic_cell_side_angstrom": 10.791, "positions_angstrom": {"Al": [[10.755, 0.659, 2.401], [8.096, 9.269, 1.778], [3.074, 10.665, 3.301], [8.554, 10.454, 4.269], [10.065, 4.505, 9.432]], "In": [[0.355, 8.682, 1.877], [9.792, 6.14, 3.83], [0.059, 2.322, 5.285], [3.146, 2.126, 6.581], [3.555, 3.397, 3.621]], "O": [[6.455, 5.273, 0.299], [2.641, 5.105, 2.971], [6.559, 6.993, 7.414], [2.639, 0.123, 7.997], [10.786, 2.187, 3.22], [5.082, 8.629, 10.234], [4.359, 7.148, 2.745], [0.867, 6.198, 5.412], [1.921, 3.512, 5.218], [1.119, 1.975, 7.114], [8.427, 4.787, 8.562], [9.207, 7.795, 1.857], [1.387, 3.297, 1.088], [2.551, 2.783, 9.536], [3.349, 4.069, 7.499], [4.497, 0.744, 10.081], [8.099, 3.178, 2.179], [5.642, 3.773, 2.97], [8.399, 9.238, 7.67], [4.088, 8.903, 7.299], [7.18, 9.944, 3.183], [2.361, 6.627, 7.812], [9.215, 2.435, 6.772], [7.878, 5.68, 3.099], [7.618, 0.952, 8.57], [4.615, 2.592, 5.164], [4.004, 9.608, 2.016], [6.697, 8.036, 1.669], [0.702, 5.53, 10.109], [5.723, 3.719, 8.937], [2.534, 8.523, 10.096], [3.298, 5.805, 0.058], [1.677, 0.508, 10.608], [9.874, 0.375, 5.298], [2.894, 8.813, 4.475], [0.433, 7.763, 3.804], [7.016, 1.974, 10.756], [8.968, 6.526, 5.941], [1.961, 7.317, 1.697], [10.777, 8.426, 10.543], [7.057, 4.381, 5.882], [0.859, 9.244, 6.807], [8.373, 9.983, 0.078], [7.319, 10.463, 5.817], [1.383, 10.439, 2.507], [9.533, 4.12, 4.696], [10.079, 0.138, 8.806], [3.325, 1.571, 2.505], [3.521, 6.04, 5.495], [4.792, 6.077, 8.748], [4.409, 3.292, 0.461], [4.757, 10.525, 4.269], [5.094, 1.125, 7.227], [10.779, 5.198, 2.288], [9.181, 4.676, 0.279], [9.501, 10.252, 2.666], [10.196, 2.685, 9.554], [9.016, 8.76, 4.945], [10.306, 7.465, 8.146], [2.45, 0.623, 5.005], [7.46, 1.753, 4.373], [5.801, 7.927, 5.14], [10.781, 4.657, 7.629], [9.988, 1.45, 0.994], [7.952, 7.138, 10.02]], "Sn": [[8.838, 1.141, 10.219], [3.865, 7.848, 0.851], [0.994, 1.42, 8.969], [10.59, 7.844, 6.025], [10.083, 3.399, 1.674], [5.486, 8.8, 3.287], [7.435, 3.779, 4.033], [5.853, 1.746, 8.998], [8.914, 4.464, 6.635], [1.177, 7.31, 9.268], [3.827, 4.394, 9.448], [7.927, 6.383, 1.192], [9.141, 8.681, 9.436], [5.86, 1.035, 5.276], [4.543, 6.973, 6.907], [2.516, 6.932, 3.869], [6.325, 3.435, 1.141], [2.595, 9.837, 6.186], [7.509, 8.186, 6.124], [1.684, 5.287, 1.177], [3.826, 9.808, 9.221], [1.803, 4.994, 6.655], [2.923, 1.874, 0.563], [8.881, 0.461, 7.055], [6.758, 5.738, 9.059]]}}, "structure_relaxed_by_dft": {"cubic_cell_side_angstrom": 10.772, "positions_angstrom": {"Al": [[10.741, 0.661, 2.398], [8.079, 9.259, 1.771], [3.067, 10.646, 3.292], [8.531, 10.439, 4.256], [10.043, 4.498, 9.416]], "In": [[0.356, 8.666, 1.873], [9.776, 6.134, 3.831], [0.052, 2.322, 5.28], [3.141, 2.121, 6.585], [3.533, 3.387, 3.627]], "O": [[6.439, 5.264, 0.302], [2.628, 5.093, 2.968], [6.544, 6.979, 7.404], [2.644, 0.124, 7.985], [10.768, 2.187, 3.217], [5.104, 8.606, 10.202], [4.358, 7.126, 2.737], [0.855, 6.191, 5.408], [1.91, 3.505, 5.207], [1.108, 1.967, 7.101], [8.407, 4.775, 8.555], [9.193, 7.786, 1.851], [1.388, 3.291, 1.086], [2.543, 2.772, 9.516], [3.341, 4.066, 7.486], [4.498, 0.735, 10.074], [8.082, 3.172, 2.183], [5.615, 3.767, 2.973], [8.38, 9.213, 7.649], [4.1, 8.877, 7.282], [7.159, 9.933, 3.168], [2.362, 6.62, 7.79], [9.174, 2.429, 6.763], [7.857, 5.676, 3.1], [7.599, 0.941, 8.554], [4.609, 2.587, 5.163], [3.999, 9.593, 2.0], [6.685, 8.015, 1.66], [0.698, 5.528, 10.09], [5.715, 3.719, 8.89], [2.55, 8.509, 10.064], [3.296, 5.792, 0.061], [1.667, 0.494, 10.597], [9.86, 0.369, 5.289], [2.894, 8.795, 4.462], [0.436, 7.766, 3.802], [7.01, 1.989, 10.734], [8.946, 6.52, 5.942], [1.961, 7.311, 1.689], [10.767, 8.423, 10.522], [7.026, 4.386, 5.882], [0.882, 9.23, 6.801], [8.354, 9.97, 0.076], [7.301, 10.44, 5.802], [1.386, 10.421, 2.504], [9.512, 4.116, 4.692], [10.063, 0.121, 8.792], [3.33, 1.564, 2.5], [3.515, 6.022, 5.473], [4.775, 6.074, 8.748], [4.411, 3.277, 0.444], [4.741, 10.497, 4.269], [5.091, 1.11, 7.226], [10.756, 5.195, 2.287], [9.165, 4.674, 0.281], [9.482, 10.239, 2.661], [10.17, 2.676, 9.54], [8.996, 8.744, 4.924], [10.294, 7.464, 8.123], [2.437, 0.627, 4.986], [7.438, 1.754, 4.366], [5.799, 7.894, 5.113], [10.757, 4.646, 7.624], [9.976, 1.445, 0.99], [7.947, 7.125, 9.998]], "Sn": [[8.82, 1.142, 10.2], [3.877, 7.825, 0.838], [0.99, 1.408, 8.957], [10.572, 7.848, 6.012], [10.063, 3.394, 1.675], [5.473, 8.782, 3.275], [7.407, 3.782, 4.035], [5.845, 1.749, 8.989], [8.891, 4.46, 6.629], [1.18, 7.306, 9.247], [3.82, 4.384, 9.432], [7.92, 6.37, 1.19], [9.13, 8.67, 9.415], [5.844, 1.027, 5.272], [4.527, 6.941, 6.898], [2.509, 6.92, 3.856], [6.31, 3.433, 1.151], [2.613, 9.827, 6.169], [7.494, 8.157, 6.105], [1.679, 5.284, 1.178], [3.844, 9.784, 9.194], [1.786, 4.981, 6.644], [2.914, 1.861, 0.565], [8.863, 0.455, 7.042], [6.744, 5.733, 9.048]]}}, "run_times": ["r²SCAN response to a field in our DFT code, 4 runs (100 atoms): 27 to 33 s each on one H100."]}